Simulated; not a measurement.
{"formula": "ScTa5C6", "space_group": "C2/m", "property": "optical response and colour of a metal", "method": {"name": "r²SCAN", "program": "dft", "known_error": "In our tests on 21 metals, its reflectance near 633 nm missed the measured one by 4 percentage points in the median, but by 19 to 28 in copper, TiN and AuAl₂, and in an earlier test by 38 in VN."}, "notes": ["The spectrum is that of independent particles, without local fields or spin–orbit coupling. The free electrons' damping isn't calculated, but taken as 0.1 eV. The transitions between bands are smeared by 0.1 eV, and their lifetimes, which would smooth peaks and dips, are left out.", "A reflectance is a flat surface's at normal incidence, and the colour is that of its mirror reflection in daylight. They and ε are means over polarisations. The film is free-standing and has that mean ε, and the sunlight is AM1.5G. The sphere is far smaller than the wavelength, and a value for a range is a mean over photon energy. The dip is the lowest clear local minimum from 390 to 750 nm, and its place is only rough.", "The lowest plasmon is taken as the first energy at which ε₁ rises through zero with an ε₂ under 2, or under 5 if that zero is sharp. The strongest peak of energy loss can lie far higher. Over 8 eV ε₁ often grazes zero, so the plasmon can be many eV wide, and another zero could have counted. Its energy hasn't been tested against measurement."], "structure": {"cell": {"a": 5.483, "b": 9.494, "c": 5.488, "beta": 109.48}, "sites": [["Sc", "2a", 0, 0, 0], ["Ta", "2d", 0, 0.5, 0.5], ["Ta", "4g", 0, 0.334, 0], ["Ta", "4h", 0, 0.1633, 0.5], ["C", "4i", 0.2529, 0, 0.7495], ["C", "8j", 0.2467, 0.3316, 0.7452]], "relaxed_in": "r²SCAN", "starting_structure": "a calculated one from the Alexandria database"}, "values": {"unscreened_plasma_energy_of_free_electrons_eV": 5.83, "least_unscreened_plasma_energy_over_polarisations_eV": 5.37, "polarisation_of_plasmon_and_onset": "in the direction in which the crystal conducts best", "lowest_plasmon_eV": 23.07, "interband_onset_eV": null, "reflectance_percent": {"450 nm": 27, "550 nm": 35, "633 nm": 53, "650 nm": 56}, "permittivity_at_633_nm": {"ε1": -4.3, "ε2": 7.3}, "dip_in_reflectance": {"wavelength_nm": 470, "reflectance_percent": 26}, "interband_ε2": {"0.5 eV": 78, "0.75 eV": 40, "1 eV": 18, "1.25 eV": 12, "1.5 eV": 9.8, "2 eV": 6.7, "3 eV": 6.4, "5 eV": 15}, "plasmonic_quality_−ε1/ε2_at_633_nm": 0.59, "colour_CIELAB": {"L*": 67, "a*": 13, "b*": 15, "C*": 19}, "sunlight_absorbed_by_an_opaque_piece_percent": 40, "daylight_through_a_10_nm_film_percent": 54, "width_of_hyperbolic_range_eV": 0.0, "absorption_of_a_small_sphere_in_water_um2_per_um3": {"400 to 700 nm": 23, "700 to 1350 nm": 6.4}, "mean_interband_ε2_from_800_to_2500_nm": 28}, "ground_state": {"method": "r²SCAN", "program": "dft", "energy_above_hull_meV_per_atom": 0, "magnetic_order": "none"}, "notes_on_the_results": {"notes": ["The free electrons' plasma energy is 5.83 eV (6.5 at 44° from c, 5.6 along b and 5.4 at 24° from a). The plasmon is given for light polarised in the direction in which the crystal conducts best. That polarisation's ε₁ first rises through zero at 2.23 eV, but with an ε₂ of 5.8 that is too damped to count as a plasmon. The lowest zero that is sharp, or has little loss, is the plasmon at 23.07 eV.", "Up to 8 eV, the mean ε₂ of the transitions between bands has a local peak of 17 at 4.8 eV. For light polarised in the direction in which the crystal conducts best, the ε₂ of the transitions between bands is already over 1 at 0.3 eV, the lowest energy that is looked at, so no onset is given. A clear window, in which it stays under 1 just above the plasmon, is looked for only where the plasmon lies under 5 eV.", "At 633 nm, depending on the polarisation, the reflectance runs from 51 to 55%, a contrast of 4 points.", "Between 0.5 and 5 eV, a small sphere of it in water absorbs with its most prominent peak at 2.12 eV, where its cross-section for each volume is 33 μm² per μm³ and ε is −1.4 + 6.1i for the polarisation that absorbs most. The sphere's plasmon needs ε₁ near −3.5 and a small ε₂.", "From 6.02 eV to 6.70 eV, ε₁ is negative for one polarisation and positive for another, and that is the widest of several such stretches. But to count as hyperbolic it has to be larger in size than ε₂ in both, and no such range is 0.05 eV wide. Within that stretch it comes nearest at 6.32 eV, where ε is −0.27 + 8.8i at 45° from a and 0.25 + 9.2i at 25° from c."]}, "run_times": {"this_property": ["r²SCAN single point with independent-particle optics (12 atoms, 8×8×8 k-mesh, 75 empty bands, k·p interpolation between the k-points): 9.4 min on 16 vCPUs (AMD EPYC)."]}}